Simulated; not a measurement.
{"formula": "Ga2TeSe4", "space_group": "I4/m", "property": "effective masses", "method": {"name": "r²SCAN+rVV10 without spin–orbit coupling or phonons, as the bare bands' conductivity masses, averaged over each edge's carriers at 300 K", "program": "The DFT code and BoltzTraP2 26.3.1", "known_error": "In our tests against HSE06 with spin–orbit coupling, r²SCAN's mean masses were 8% off for the electrons of 12 semiconductors and 13% off for the holes of nine, which were mostly too light."}, "notes": ["A carrier's mass is the harmonic mean over directions.", "The distance to the next band is the least at one k-point, among the states within 0.1 eV of the edge.", "Coordinates of k are in the reciprocal axes of the conventional cell.", "The remaining notes are on the crystal's structure and ground state.", "The gap in r²SCAN+rVV10 is typically 20 to 30% too narrow, by our tests."], "structure": {"cell": {"a": 7.509, "c": 6.402}, "sites": [["Ga", "4d", 0, 0.5, 0.25], ["Te", "2a", 0, 0, 0], ["Se", "8h", 0.1769, 0.3329, 0]], "relaxed_in": "r²SCAN+rVV10", "starting_structure": "a calculated one, made by putting other elements into a structure from the Materials Project or the Crystallography Open Database and relaxing it with the learned potential PET-OMat"}, "values": {"electron_mass_mₑ": 0.28, "electron_masses_by_direction_mₑ": {"in the ab plane": 0.25, "along c": 0.39}, "electron_density_of_states_mass_mₑ": 0.73, "effective_density_of_conduction_states_at_300_K_per_cm3": 1.6e+19, "conduction_bottom_at": "near k = (0.27, 0.16, 0)", "distance_to_the_next_conduction_band_eV": 0.64, "hole_mass_mₑ": 1.0, "hole_masses_by_direction_mₑ": {"in the ab plane": 1.3, "along c": 0.69}, "hole_density_of_states_mass_mₑ": 1.7, "effective_density_of_valence_states_at_300_K_per_cm3": 5.6e+19, "valence_top_at": "near k = (0, 0, 0.5)", "distance_to_the_next_valence_band_eV": 0.85}, "ground_state": {"method": "r²SCAN+rVV10", "program": "dft", "energy_above_hull_meV_per_atom": 0, "magnetic_order": "none"}, "run_times": {"this_property": ["r²SCAN+rVV10 single point with band energies, 2 runs (7 atoms, 45 k-points): 7 s (bands at 2 k-points) and 12 s (bands at 46 k-points) on 4 vCPUs (AMD EPYC).", "r²SCAN+rVV10 single point with band energies, 5 runs (7 atoms, 45 k-points): from 11 s (bands at 250 k-points) to 13 s (bands at 320 k-points) on 16 vCPUs (AMD EPYC), summing to 61 s.", "BoltzTraP2, band interpolation and Boltzmann transport (7 atoms, 5 bands, 790 irreducible k-points): 39 s on 4 vCPUs (AMD EPYC).", "Together these used 20 vCPU-minutes."]}}